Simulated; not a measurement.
{"material": "amorphous SiO₂/largely crystalline HfO₂ with an oxide layer of 50% Mg and 50% Sm", "family": "dipole layers between amorphous silica and largely crystalline hafnia", "design": {"dopant": "Mg", "codopant": "Sm", "share": 50}, "added_cations_1e14_per_cm2": {"Mg": 3.63, "Sm": 3.63}, "method": "Learned potentials made this structure. NEP89 quenched the two films, and PET-MAD relaxed them, and then, with every mass set to 25 u, melted the middle of the stack at 5000 K, held it at 3200 K for 4.5 ps, cooled it to 1400 K in 9 ps and then to 100 K, and relaxed it. r²SCAN in our DFT code at 500 eV (PAW, Γ point, dipole correction) then relaxed it for up to 12 steps, towards 0.12 eV/Å. Atoms tagged 0 stayed where the potentials put them, and those tagged 2 moved as one body. The undoped stacks' and crystalline oxides' values were calculated beforehand in our DFT code, with the same PAW files. A threshold shift is the vacuum step of a blank, which is the same stack with a layer of HfO₂, less this stack's. The learned potential is poor for open 4f shells, so it melted Y in place of Sm, and only the DFT relaxation tells the two apart. There Sm is trivalent, with its 4f electrons held in the core, so their levels are left out of the gap.", "check_against_measurements": "This method missed its check: for six elements, differences between mean shifts were 0.32 V off, where 0.25 was allowed and predicting no change gives 0.44. That supports a large change's direction, and not its size. The other quantities are unchecked. No measured shift was compared for Sm.", "limits": "There is no silicon channel, gate metal or fixed charge, and the layer was put at the interface by hand. The potentials have no explicit long-range electrostatics. PET-MAD's energies favour large dipoles more than r²SCAN's do, so it probably exaggerates differences between layers. The slab's free faces can set its gap. The melt's height is fixed by an assumed volume for each oxide, which the added thickness mostly repeats.", "note": "This is one small glass. Its step scatters from glass to glass by 0.6 to 1.2 V, depending on the layer, so only the mean of many is a prediction. A state's shares are as our DFT code divides it among the atoms, and another division would give other shares.", "caution": "Some of these results are doubtful; see the notes after them.", "zero_of_the_shifts": "The blank only adds HfO₂ to HfO₂, which should shift nothing, yet its vacuum step lies 0.26 ± 0.05 V from that of the stack with no layer, for an unknown cause. So the zero of these shifts is unsure by about that much, and those from the blank were mostly more negative than the measured ones.", "threshold_shift_of_all_cells_V": {"mean": -0.436, "standard_error": 0.072, "cells": 128, "mean_from_the_stack_with_no_layer": -0.172}, "r2SCAN": {"vacuum_step_hafnia_less_silica_eV": -2.355, "slab_gap_eV": 3.133, "highest_filled_state_shares": {"O": 0.95, "Si": 0.04, "Hf": 0.0, "Sm": 0.0, "Mg": 0.01}, "lowest_empty_state_shares": {"O": 0.41, "Si": 0.0, "Hf": 0.59, "Sm": 0.0, "Mg": 0.0}, "threshold_shift_V": 1.348, "largest_force_left_eV_per_angstrom": 0.63, "dopants": {"Mg": {"effective_coordination_number": 3.87, "oxygen_bond_angstrom": 2.022, "share_of_its_oxygens_on_Si": 0.5, "share_of_its_oxygens_on_Hf": 0.61}, "Sm": {"effective_coordination_number": 5.81, "oxygen_bond_angstrom": 2.333, "share_of_its_oxygens_on_Si": 0.45, "share_of_its_oxygens_on_Hf": 0.64}}, "Si_O_Si_bridges": 43, "oxygens_on_one_Si": 11, "O_O_bonds": 0}, "structure_from_the_learned_potentials": {"cell_angstrom": [10.5, 10.5, 29.0], "elements": "O Si O Si O O O O O O Si O Si O O O O Si O Si O O O Si O O Si O O O O Si Si Si O O Si O Si O O O O O O O Si Si Si O Si O Si Si O Si O O O O Si O Si Si O O O O O O Si O O Hf O O Hf Hf Hf Hf O Hf O O Hf O Hf Hf Hf Hf O Hf O O O Hf O O Hf Hf O O O O O O O O O O O Hf Hf O O O O O Hf O Hf Hf O Hf Hf O O O Hf O O O O O O O Hf O O O O O O O O O O O O Sm O O Mg Sm O Mg O Mg Mg Sm Sm O", "tags": "011100111010010010100100011001100000111000110001110100000111101111111011211212222112122221111221122112222122121211212221211211122221121111121211111111111111111111", "positions_angstrom": [[3.092, 1.121, 7.796], [10.343, 8.659, 11.728], [5.272, 5.58, 10.195], [5.709, 9.545, 11.198], [2.183, 6.984, 6.005], [3.866, 6.94, 8.046], [1.643, 2.193, 9.788], [10.211, 7.731, 10.43], [4.129, 2.451, 10.401], [9.058, 6.115, 8.714], [2.611, 9.9, 11.135], [5.565, 9.463, 7.638], [1.804, 0.98, 8.762], [0.418, 5.179, 10.356], [3.583, 2.873, 5.982], [0.832, 9.074, 6.644], [9.263, 1.601, 10.267], [8.568, 6.41, 7.204], [2.007, 10.13, 9.65], [7.041, 9.083, 8.2], [3.903, 4.361, 8.279], [9.793, 7.913, 13.06], [1.005, 6.893, 8.317], [4.42, 4.039, 6.765], [9.868, 6.897, 6.314], [6.105, 8.823, 12.632], [5.585, 2.148, 10.996], [9.535, 0.22, 5.636], [8.294, 2.97, 8.265], [0.483, 1.037, 12.409], [4.088, 9.205, 11.014], [8.001, 0.454, 6.168], [0.483, 0.132, 6.37], [3.167, 1.306, 6.191], [6.786, 10.088, 5.43], [8.024, 4.979, 6.581], [1.732, 5.157, 11.337], [5.801, 3.461, 12.018], [9.395, 2.15, 14.325], [7.524, 7.674, 7.446], [7.779, 2.079, 5.99], [0.487, 0.898, 7.817], [6.656, 9.13, 9.875], [8.929, 6.007, 14.805], [7.997, 10.326, 7.697], [5.934, 3.531, 6.972], [3.774, 6.914, 6.401], [8.21, 2.786, 9.854], [2.648, 2.306, 11.044], [1.46, 9.051, 11.959], [7.532, 3.424, 6.913], [6.894, 5.676, 12.473], [3.947, 5.738, 9.152], [5.308, 9.598, 6.041], [4.627, 8.132, 5.69], [0.841, 7.464, 6.793], [4.285, 0.281, 5.624], [6.69, 2.15, 9.871], [5.724, 0.649, 11.644], [9.28, 9.884, 11.554], [9.568, 0.992, 11.718], [4.343, 5.45, 5.937], [10.44, 6.44, 9.479], [5.546, 5.146, 11.757], [8.331, 3.986, 10.852], [4.289, 5.646, 12.69], [2.216, 3.648, 11.801], [2.797, 5.835, 10.282], [8.652, 1.878, 12.82], [1.712, 0.873, 5.559], [3.981, 5.835, 14.278], [8.367, 3.351, 14.751], [3.797, 3.134, 21.563], [6.494, 8.222, 17.198], [0.442, 5.003, 16.346], [8.997, 8.381, 23.518], [1.499, 5.204, 18.047], [10.294, 3.129, 23.146], [2.383, 8.382, 22.045], [5.046, 3.13, 23.147], [6.518, 10.13, 21.755], [8.769, 10.252, 19.335], [6.618, 4.028, 16.718], [9.046, 6.629, 21.56], [2.838, 8.665, 16.103], [8.997, 1.383, 23.517], [10.294, 6.629, 23.145], [10.295, 10.129, 23.146], [7.631, 1.38, 22.042], [4.872, 4.92, 16.772], [4.942, 8.824, 16.137], [3.439, 3.115, 19.319], [5.388, 6.092, 15.094], [9.046, 10.129, 21.56], [3.748, 8.383, 23.521], [8.588, 4.723, 16.274], [3.451, 4.494, 15.046], [3.748, 4.886, 23.522], [2.382, 4.883, 22.046], [3.929, 6.942, 19.378], [2.774, 8.439, 19.992], [0.938, 4.88, 23.568], [3.748, 1.383, 23.52], [8.998, 4.882, 23.518], [1.269, 6.632, 21.757], [2.958, 7.052, 14.731], [9.048, 3.13, 21.559], [6.191, 8.379, 23.566], [10.243, 1.273, 19.603], [6.519, 3.129, 21.757], [1.218, 3.163, 18.755], [5.045, 10.129, 23.147], [1.206, 0.83, 18.147], [2.504, 1.23, 19.868], [6.19, 1.38, 23.568], [7.574, 8.522, 15.493], [1.268, 3.13, 21.758], [1.269, 10.132, 21.758], [7.632, 4.88, 22.042], [5.222, 8.661, 19.084], [2.381, 1.381, 22.046], [8.683, 6.419, 19.407], [5.296, 6.564, 17.824], [7.631, 8.38, 22.042], [3.998, 10.201, 19.415], [2.695, 5.085, 19.879], [0.902, 8.786, 15.494], [3.797, 10.131, 21.562], [5.045, 6.629, 23.146], [6.518, 6.63, 21.755], [3.797, 6.633, 21.562], [7.806, 4.734, 19.944], [2.754, 9.96, 17.815], [0.94, 8.38, 23.57], [7.711, 1.397, 19.927], [4.845, 1.554, 18.935], [9.864, 3.221, 19.581], [5.047, 4.255, 18.936], [8.143, 8.326, 19.892], [0.94, 1.379, 23.57], [2.632, 6.86, 17.742], [6.19, 4.879, 23.568], [7.56, 9.884, 17.755], [10.204, 9.978, 17.887], [3.074, 3.954, 17.407], [2.853, 0.874, 11.856], [9.455, 0.7, 15.054], [8.895, 3.34, 17.883], [8.094, 6.469, 17.514], [6.702, 2.937, 18.722], [0.4, 2.728, 14.384], [1.41, 5.914, 12.698], [9.038, 9.721, 16.23], [1.231, 0.44, 14.361], [10.392, 5.403, 19.282], [7.82, 3.844, 12.674], [3.214, 9.973, 14.629], [5.046, 9.418, 14.248], [1.767, 3.413, 15.633], [7.677, 7.381, 13.629], [0.566, 6.715, 14.452], [1.591, 1.548, 16.391]]}, "structure_after_r2SCAN": {"cell_angstrom": [10.5, 10.5, 29.0], "elements": "O Si O Si O O O O O O Si O Si O O O O Si O Si O O O Si O O Si O O O O Si Si Si O O Si O Si O O O O O O O Si Si Si O Si O Si Si O Si O O O O Si O Si Si O O O O O O Si O O Hf O O Hf Hf Hf Hf O Hf O O Hf O Hf Hf Hf Hf O Hf O O O Hf O O Hf Hf O O O O O O O O O O O Hf Hf O O O O O Hf O Hf Hf O Hf Hf O O O Hf O O O O O O O Hf O O O O O O O O O O O O Sm O O Mg Sm O Mg O Mg Mg Sm Sm O", "tags": "011100111010010010100100011001100000111000110001110100000111101111111011211212222112122221111221122112222122121211212221211211122221121111121211111111111111111111", "positions_angstrom": [[3.092, 1.121, 7.796], [10.495, 8.703, 11.693], [5.323, 5.596, 10.102], [5.796, 9.619, 11.151], [2.183, 6.984, 6.005], [3.866, 6.94, 8.046], [1.589, 2.242, 9.695], [10.226, 7.848, 10.372], [3.915, 2.365, 10.494], [9.058, 6.115, 8.714], [2.744, 9.889, 11.131], [5.565, 9.463, 7.638], [1.804, 0.98, 8.762], [0.402, 5.298, 10.432], [3.583, 2.873, 5.982], [0.832, 9.074, 6.644], [9.032, 1.442, 10.153], [8.568, 6.41, 7.204], [2.05, 10.164, 9.697], [7.041, 9.083, 8.2], [3.903, 4.361, 8.279], [9.898, 7.964, 12.984], [1.005, 6.893, 8.317], [4.42, 4.039, 6.765], [9.868, 6.897, 6.314], [6.264, 8.946, 12.57], [5.412, 2.196, 10.944], [9.535, 0.22, 5.636], [8.294, 2.97, 8.265], [0.755, 1.555, 11.926], [4.203, 9.204, 10.958], [8.001, 0.454, 6.168], [0.483, 0.132, 6.37], [3.167, 1.306, 6.191], [6.786, 10.088, 5.43], [8.024, 4.979, 6.581], [1.772, 5.196, 11.325], [5.742, 3.495, 11.953], [9.608, 2.238, 14.249], [7.524, 7.674, 7.446], [7.779, 2.079, 5.99], [0.487, 0.898, 7.817], [6.738, 9.162, 9.864], [9.153, 5.939, 14.588], [7.997, 10.326, 7.697], [5.934, 3.531, 6.972], [3.774, 6.914, 6.401], [8.055, 2.722, 9.804], [2.332, 2.229, 11.138], [1.606, 9.035, 11.974], [7.532, 3.424, 6.913], [7.014, 5.64, 12.33], [3.947, 5.738, 9.152], [5.308, 9.598, 6.041], [4.627, 8.132, 5.69], [0.841, 7.464, 6.793], [4.285, 0.281, 5.624], [6.485, 2.242, 9.769], [5.745, 0.715, 11.619], [9.657, 10.074, 11.717], [9.743, 1.183, 11.546], [4.343, 5.45, 5.937], [10.43, 6.498, 9.476], [5.633, 5.164, 11.646], [8.336, 3.876, 10.817], [4.445, 5.829, 12.554], [2.211, 3.713, 11.801], [2.811, 5.859, 10.266], [8.909, 1.956, 12.744], [1.712, 0.873, 5.559], [4.211, 6.039, 14.133], [8.524, 3.342, 14.707], [4.184, 3.299, 21.374], [6.85, 8.463, 17.048], [0.749, 5.128, 16.212], [9.384, 8.546, 23.328], [1.869, 5.346, 17.877], [10.681, 3.295, 22.956], [2.77, 8.547, 21.856], [5.433, 3.295, 22.958], [6.904, 10.295, 21.566], [9.139, 10.417, 19.154], [6.895, 4.255, 16.542], [9.433, 6.794, 21.37], [3.173, 8.857, 15.952], [9.384, 1.548, 23.328], [10.681, 6.794, 22.956], [10.682, 10.294, 22.957], [8.018, 1.545, 21.853], [5.163, 5.154, 16.608], [5.327, 9.08, 15.966], [3.76, 3.286, 19.146], [5.657, 6.295, 14.904], [9.433, 10.294, 21.371], [4.135, 8.548, 23.332], [8.884, 4.812, 16.144], [3.704, 4.706, 14.919], [4.134, 5.052, 23.332], [2.768, 5.048, 21.857], [4.33, 7.095, 19.198], [3.142, 8.585, 19.798], [1.325, 5.045, 23.378], [4.134, 1.548, 23.331], [9.384, 5.047, 23.329], [1.656, 6.797, 21.567], [3.245, 7.275, 14.614], [9.434, 3.295, 21.37], [6.578, 8.544, 23.376], [10.609, 1.439, 19.411], [6.906, 3.295, 21.568], [1.572, 3.318, 18.568], [5.432, 10.294, 22.957], [1.553, 0.991, 17.954], [2.841, 1.391, 19.698], [6.577, 1.545, 23.379], [8.03, 8.562, 15.464], [1.655, 3.295, 21.569], [1.656, 10.297, 21.568], [8.019, 5.045, 21.853], [5.579, 8.851, 18.95], [2.768, 1.546, 21.857], [9.071, 6.58, 19.224], [5.721, 6.774, 17.656], [8.018, 8.546, 21.853], [4.333, 10.367, 19.238], [3.013, 5.246, 19.714], [1.2, 9.014, 15.404], [4.184, 10.296, 21.373], [5.432, 6.794, 22.956], [6.904, 6.795, 21.566], [4.184, 6.798, 21.372], [8.192, 4.898, 19.757], [3.105, 10.142, 17.643], [1.326, 8.546, 23.38], [8.098, 1.555, 19.776], [5.153, 1.73, 18.754], [10.215, 3.376, 19.392], [5.334, 4.51, 18.797], [8.5, 8.487, 19.687], [1.326, 1.544, 23.38], [3.064, 6.97, 17.544], [6.577, 5.044, 23.378], [7.914, 10.131, 17.594], [10.596, 10.083, 17.76], [3.422, 4.097, 17.243], [2.909, 0.795, 11.973], [9.746, 0.779, 14.913], [9.252, 3.415, 17.693], [8.533, 6.55, 17.344], [7.017, 3.091, 18.55], [0.595, 2.856, 14.248], [1.618, 6.005, 12.672], [9.503, 9.78, 16.085], [1.52, 0.566, 14.086], [10.763, 5.548, 19.103], [7.907, 3.856, 12.642], [3.522, 10.179, 14.53], [5.337, 9.762, 14.095], [2.021, 3.574, 15.435], [7.748, 7.379, 13.551], [0.78, 6.873, 14.404], [1.903, 1.7, 16.188]]}, "notes_on_the_results": {"known_limit": "Where our DFT code holds a lanthanide's 4f shell in the core, it uses pslibrary's PAW files with an added f projector. That projector was set by agreement with VASP, so a repeat in VASP isn't wholly independent. "}, "run_times": ["melt and quench of 2 cells with the learned potential PET-MAD, 64 runs (162 atoms): 2,073 to 5,385 s each on 4 vCPUs (AMD EPYC, Intel Xeon).", "r²SCAN relaxation in our DFT code, 128 runs (162 atoms): 126 to 837 s each on 16 vCPUs (AMD EPYC, Intel Xeon).", "HSE06 single point in our DFT code, 4 runs (162 atoms): 454 to 574 s each on 16 vCPUs (AMD EPYC)."]}